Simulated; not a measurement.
{"formula": "Au(AsF6)F", "space_group": "Imma", "property": "infrared spectrum", "method": {"name": "r²SCAN, from the harmonic vibrations at Γ and the Born charges, with those charges from Berry phases, and with the electronic permittivity in HSE06", "program": "dft", "known_error": "In our tests of r²SCAN on 200 measured infrared and Raman lines of 41 crystals, half of the frequencies were within 1.6% and nine in ten within 7%, soft ones worst, but no intensity was compared with a measurement; none of those tests was on a magnet."}, "notes": ["In our tests HSE06's electronic permittivity was 5% below the measured one in MnO, and 7 to 25% below PBEsol+U's in four oxides.", "By symmetry, the optical modes are 6Ag + 4B1g + 5B2g + 6B3g, seen in Raman spectra alone; 9B1u + 8B2u + 7B3u, seen in infrared spectra alone; and 6Au, seen in neither.", "Only a few kinds of bond are examined in naming a mode's motion, so it may also stretch others.", "The lines are at their harmonic, transverse frequencies, and a negative one is imaginary. Stability away from Γ wasn't calculated. Intensities are areas, averaged over directions and for a mole of the formula as it's written. A relative one has the largest as 100, and is null where symmetry forbids the line. Brackets give the direction of the field that is absorbed. Only the main shares of the kinetic energy are given.", "The values leave out spin–orbit coupling.", "The remaining notes are on the crystal's structure and ground state.", "With spin–orbit coupling a gap in r²SCAN is usually too narrow, so it needn't be nearer the real one than the gap without.", "r²SCAN can choose the wrong magnetic order, or give one to a crystal that really has none."], "caution": "Some of these results are doubtful; see the notes after them.", "structure": {"cell": {"a": 7.406, "b": 11.094, "c": 6.972}, "sites": [["Au", "4c", 0.25, 0.25, 0.25], ["As", "4a", 0, 0, 0], ["F", "4e", 0, 0.25, 0.3691], ["F", "8h", 0, 0.0105, 0.2457], ["F", "16j", 0.1672, 0.1121, 0.9884]], "relaxed_in": "r²SCAN", "starting_structure": "a guess, made by putting other elements into another crystal's structure, and relaxing or resizing it with learned potentials"}, "values": {"infrared_active_lines": 24, "strongest_line_cm-1": null, "as_calculated_for_the_unstable_structure": {"strongest_line_cm-1": 625, "its_intensity_km_per_mol": 520, "total_intensity_km_per_mol": 2109, "highest_polar_longitudinal_frequency_cm-1": 759, "lines": [{"frequency_cm-1": -71, "symmetry": "B1g", "relative_intensity": null, "raman_active": true, "kinetic_energy": "F 100%", "motion": "turns AsF₆ groups"}, {"frequency_cm-1": -18, "symmetry": "B3g", "relative_intensity": null, "raman_active": true, "kinetic_energy": "F 100%", "motion": "turns AsF₆ groups"}, {"frequency_cm-1": 18, "symmetry": "B2u (∥ b)", "relative_intensity": 1, "raman_active": false, "kinetic_energy": "F 47%, As 32%, Au 21%", "motion": "shifts AsF₆ groups"}, {"frequency_cm-1": 22, "symmetry": "B1g", "relative_intensity": null, "raman_active": true, "kinetic_energy": "F 100%", "motion": "turns AsF₆ groups"}, {"frequency_cm-1": 36, "symmetry": "B2g", "relative_intensity": null, "raman_active": true, "kinetic_energy": "F 100%", "motion": "turns AsF₆ groups"}, {"frequency_cm-1": 39, "symmetry": "B1u (∥ c)", "relative_intensity": 0, "raman_active": false, "kinetic_energy": "F 48%, As 34%, Au 18%", "motion": "shifts AsF₆ groups"}, {"frequency_cm-1": 42, "symmetry": "Au", "relative_intensity": null, "raman_active": false, "kinetic_energy": "F 53%, As 37%", "motion": "shifts AsF₆ groups"}, {"frequency_cm-1": 45, "symmetry": "B3u (∥ a)", "relative_intensity": 1, "raman_active": false, "kinetic_energy": "Au 46%, F 35%, As 19%"}, {"frequency_cm-1": 70, "symmetry": "Au", "relative_intensity": null, "raman_active": false, "kinetic_energy": "Au 89%"}, {"frequency_cm-1": 87, "symmetry": "B3u (∥ a)", "relative_intensity": 2, "raman_active": false, "kinetic_energy": "Au 93%"}, {"frequency_cm-1": 100, "symmetry": "B2g", "relative_intensity": null, "raman_active": true, "kinetic_energy": "F 100%", "motion": "turns AsF₆ groups"}, {"frequency_cm-1": 114, "symmetry": "B2u (∥ b)", "relative_intensity": 16, "raman_active": false, "kinetic_energy": "F 47%, Au 27%, As 26%", "motion": "shifts AsF₆ groups"}, {"frequency_cm-1": 115, "symmetry": "Ag", "relative_intensity": null, "raman_active": true, "kinetic_energy": "F 100%", "motion": "turns AsF₆ groups"}, {"frequency_cm-1": 121, "symmetry": "B1u (∥ c)", "relative_intensity": 0, "raman_active": false, "kinetic_energy": "Au 61%, F 29%"}, {"frequency_cm-1": 134, "symmetry": "B1u (∥ c)", "relative_intensity": 6, "raman_active": false, "kinetic_energy": "Au 45%, F 37%, As 18%"}, {"frequency_cm-1": 146, "symmetry": "B3g", "relative_intensity": null, "raman_active": true, "kinetic_energy": "F 100%"}, {"frequency_cm-1": 205, "symmetry": "B2u (∥ b)", "relative_intensity": 1, "raman_active": false, "kinetic_energy": "F 97%"}, {"frequency_cm-1": 208, "symmetry": "Au", "relative_intensity": null, "raman_active": false, "kinetic_energy": "F 100%", "motion": "bends AsF₆ groups"}, {"frequency_cm-1": 216, "symmetry": "B3u (∥ a)", "relative_intensity": 0, "raman_active": false, "kinetic_energy": "F 100%", "motion": "bends AsF₆ groups"}, {"frequency_cm-1": 234, "symmetry": "B1u (∥ c)", "relative_intensity": 0, "raman_active": false, "kinetic_energy": "F 99%", "motion": "bends AsF₆ groups"}, {"frequency_cm-1": 240, "symmetry": "B2u (∥ b)", "relative_intensity": 2, "raman_active": false, "kinetic_energy": "F 97%", "motion": "bends AsF₆ groups"}, {"frequency_cm-1": 263, "symmetry": "Ag", "relative_intensity": null, "raman_active": true, "kinetic_energy": "F 100%"}, {"frequency_cm-1": 270, "symmetry": "Au", "relative_intensity": null, "raman_active": false, "kinetic_energy": "F 98%", "motion": "bends AsF₆ groups"}, {"frequency_cm-1": 270, "symmetry": "B3u (∥ a)", "relative_intensity": 7, "raman_active": false, "kinetic_energy": "F 97%", "motion": "bends AsF₆ groups"}, {"frequency_cm-1": 328, "symmetry": "B3g", "relative_intensity": null, "raman_active": true, "kinetic_energy": "F 100%", "motion": "bends AsF₆ groups"}, {"frequency_cm-1": 332, "symmetry": "Ag", "relative_intensity": null, "raman_active": true, "kinetic_energy": "F 100%", "motion": "bends AsF₆ groups"}, {"frequency_cm-1": 345, "symmetry": "B1g", "relative_intensity": null, "raman_active": true, "kinetic_energy": "F 100%", "motion": "bends AsF₆ groups"}, {"frequency_cm-1": 353, "symmetry": "B1u (∥ c)", "relative_intensity": 2, "raman_active": false, "kinetic_energy": "F 73%, Au 26%"}, {"frequency_cm-1": 363, "symmetry": "B3g", "relative_intensity": null, "raman_active": true, "kinetic_energy": "F 100%", "motion": "bends AsF₆ groups"}, {"frequency_cm-1": 368, "symmetry": "B2g", "relative_intensity": null, "raman_active": true, "kinetic_energy": "F 100%", "motion": "bends AsF₆ groups"}, {"frequency_cm-1": 370, "symmetry": "B2u (∥ b)", "relative_intensity": 33, "raman_active": false, "kinetic_energy": "F 62%, As 38%", "motion": "bends AsF₆ groups"}, {"frequency_cm-1": 373, "symmetry": "B1u (∥ c)", "relative_intensity": 9, "raman_active": false, "kinetic_energy": "F 65%, As 35%", "motion": "bends AsF₆ groups"}, {"frequency_cm-1": 375, "symmetry": "B3u (∥ a)", "relative_intensity": 19, "raman_active": false, "kinetic_energy": "F 66%, As 33%", "motion": "bends AsF₆ groups"}, {"frequency_cm-1": 380, "symmetry": "Ag", "relative_intensity": null, "raman_active": true, "kinetic_energy": "F 100%", "motion": "bends AsF₆ groups"}, {"frequency_cm-1": 386, "symmetry": "Au", "relative_intensity": null, "raman_active": false, "kinetic_energy": "F 69%, As 31%", "motion": "bends AsF₆ groups"}, {"frequency_cm-1": 387, "symmetry": "B1u (∥ c)", "relative_intensity": 16, "raman_active": false, "kinetic_energy": "F 73%, As 25%", "motion": "bends AsF₆ groups"}, {"frequency_cm-1": 394, "symmetry": "B2u (∥ b)", "relative_intensity": 0, "raman_active": false, "kinetic_energy": "F 76%, As 24%", "motion": "bends AsF₆ groups"}, {"frequency_cm-1": 460, "symmetry": "B2g", "relative_intensity": null, "raman_active": true, "kinetic_energy": "F 100%", "motion": "stretches Au–F"}, {"frequency_cm-1": 479, "symmetry": "B1g", "relative_intensity": null, "raman_active": true, "kinetic_energy": "F 100%", "motion": "stretches As–F antisymmetrically"}, {"frequency_cm-1": 530, "symmetry": "B3u (∥ a)", "relative_intensity": 74, "raman_active": false, "kinetic_energy": "F 90%", "motion": "stretches Au–F"}, {"frequency_cm-1": 541, "symmetry": "B2g", "relative_intensity": null, "raman_active": true, "kinetic_energy": "F 100%", "motion": "stretches As–F antisymmetrically"}, {"frequency_cm-1": 559, "symmetry": "B3g", "relative_intensity": null, "raman_active": true, "kinetic_energy": "F 100%", "motion": "stretches As–F antisymmetrically"}, {"frequency_cm-1": 574, "symmetry": "Ag", "relative_intensity": null, "raman_active": true, "kinetic_energy": "F 100%", "motion": "stretches As–F antisymmetrically"}, {"frequency_cm-1": 623, "symmetry": "Au", "relative_intensity": null, "raman_active": false, "kinetic_energy": "F 71%, As 28%", "motion": "stretches As–F antisymmetrically"}, {"frequency_cm-1": 625, "symmetry": "B2u (∥ b)", "relative_intensity": 100, "raman_active": false, "kinetic_energy": "F 72%, As 27%", "motion": "stretches As–F antisymmetrically"}, {"frequency_cm-1": 628, "symmetry": "B3u (∥ a)", "relative_intensity": 65, "raman_active": false, "kinetic_energy": "F 73%, As 27%", "motion": "stretches As–F antisymmetrically"}, {"frequency_cm-1": 635, "symmetry": "B1u (∥ c)", "relative_intensity": 7, "raman_active": false, "kinetic_energy": "F 72%, As 28%", "motion": "stretches As–F antisymmetrically"}, {"frequency_cm-1": 666, "symmetry": "B3g", "relative_intensity": null, "raman_active": true, "kinetic_energy": "F 100%", "motion": "stretches As–F symmetrically"}, {"frequency_cm-1": 667, "symmetry": "Ag", "relative_intensity": null, "raman_active": true, "kinetic_energy": "F 100%", "motion": "stretches As–F symmetrically"}, {"frequency_cm-1": 729, "symmetry": "B1u (∥ c)", "relative_intensity": 43, "raman_active": false, "kinetic_energy": "F 70%, As 30%", "motion": "stretches As–F antisymmetrically"}, {"frequency_cm-1": 736, "symmetry": "B2u (∥ b)", "relative_intensity": 1, "raman_active": false, "kinetic_energy": "F 69%, As 31%", "motion": "stretches As–F antisymmetrically"}]}}, "ground_state": {"method": "r²SCAN", "program": "dft", "energy_above_hull_meV_per_atom": 16, "magnetic_order": "antiferromagnetic"}, "notes_on_the_results": {"notes": ["No line or strength counts as a value, since the structure is unstable.", "The Born charges, as means over directions and each element's atoms, are 2.49 for Au, 4.07 for As and −0.94 for F. A line's dipole needn't follow from the mean Born charges, since their principal values run from 1.92 to 3.34 for Au, from 2.93 to 5.06 for As and from −2.43 to −0.33 for F.", "An imaginary frequency means that in r²SCAN the crystal would distort along that vibration. Moving the atoms along the vibration at 71i cm⁻¹ would lower the space group to C2/c.", "The polar mode at 18 cm⁻¹ is so soft that a small error in the forces would move it far.", "The remaining notes are on the crystal's structure and ground state.", "Another structure of this formula, one built by analogy with a form of HgAsF₇, in space group P2_1/c, lies 13 meV per atom below the crystal.", "Without a U, the gap in r²SCAN of a compound with moments on an open d shell can be several times too narrow."]}, "run_times": {"this_property": ["r²SCAN finite-difference Γ-point phonons with their ground state (18 atoms, 72 k-points, spin-polarised): 7.2 min on 16 vCPUs (Intel Xeon).", "r²SCAN single point with Berry-phase polarisation, 18 runs (18 atoms, 6×6×6 k-mesh, spin-polarised): 34 s to 1.8 min each on 16 vCPUs, summing to 23 min.", "HSE06 single point (18 atoms, 32 k-points, spin-polarised): 85 s on 16 vCPUs (Intel Xeon).", "HSE06 DFPT permittivity and Born charges with their ground state (18 atoms, 32 k-points, further k-points of its own for the field's response, spin-polarised): 12 min on 32 vCPUs (Intel Xeon).", "Together these used 15 vCPU-hours."]}}